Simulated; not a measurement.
{"material": "amorphous Nb₁O₁.₅₂N₀.₆₅ on 4H-SiC", "family": "amorphous insulators on GaN and silicon carbide", "design": {"channel": "4H-SiC", "host": "Nb", "guest": null, "share": 0.1, "nitrogen": 0.3}, "what": "one cell of amorphous Nb₁O₁.₅₂N₀.₆₅", "formula": "Nb32N20O50", "method": "Quenched from the melt with the learned potential PET-MAD, which also gave the vibrations, and relaxed with its cell in r²SCAN (our DFT code). The gap with vibrations is from one snapshot, so its difference from the gap at rest is noisy. A gap is at Γ. It passes over one filled level for every 20 anions, and up to as many empty ones that are spread over fewer than ten atoms. Our DFT code is version 0.2.0, and VASP is version 6.6.1, in our patched build r10. PET-MAD gives forces in two ways, as the gradient of its energy and by a quicker direct prediction, which needn't agree with it. This cell was quenched with the gradient, and the glasses in the method's own check against measurements with the direct forces. The optical permittivity is from r²SCAN in VASP.", "check_against_measurements": {"summary": "Barriers for holes were compared with 18 photoemission values from three groups, mostly of simple oxides on GaN. A change of insulator within one group's values was 0.63 eV off, against 1.03 eV for predicting no change, but among the metal oxides alone it was hardly better than predicting no change. Barriers for electrons failed the same check (1.6 eV off, no better than no change), and oxynitrides, the interface's own dipole and the other properties are unchecked.", "properties": {"barrier for holes": {"bar": "missed, with an error in a change of 0.63 eV, where 0.5 was allowed and predicting no change gives 1.03", "least_change_taken_as_resolved": "0.65 eV"}}, "failed": {"barrier for electrons": "an error in a change of 1.63 eV, against a bar of 0.50 and 1.60 for predicting no change"}}, "known_limit": "Against 12 measured cases on GaN and SiC, ten of this method's conduction edges were within about 0.8 eV, as often high as low. MgO's was about 3 eV too low, and that of an oxide of Al and Ti 1.5 eV too high. So a change in the barrier for electrons between insulators was no better than predicting none.", "caveats": ["By our own rule, a cell is partly crystallised if its cations' strongest Bragg peak is over half a perfect crystal's. Glassy ones have 0.15 to 0.4 of it, and some lie between.", "The hybrid's gaps of these glasses can miss those of real films by about 2 eV either way. Silica's is 9.9 eV against a measured 8.9 (Afanas'ev and Stesmans, 2000), and MgO's barriers on GaN are 2.3 eV for holes and 0.1 for electrons, against a measured 1.2 and 2.8 (Supardan and colleagues, 2019)."], "quench_ps": 14.1, "partly_crystallised": false, "density_g_cm3": 4.286, "optical_permittivity_zz": 5.471, "gap_ev": {"r2scan": 2.722, "hse06": 3.508, "dielectric_dependent_pbe0": 3.745, "dielectric_dependent_pbe0_with_vibrations": 3.465}, "cations": {"Nb": {"anions_around": 5.125, "median_bond_angstrom": 1.961}}, "largest_force_left_ev_angstrom": 0.053, "structure_from_learned_potential": {"lattice_angstrom": [[11.649, 0.0, 0.0], [0.0, 11.649, 0.0], [0.0, 0.0, 11.649]], "sites_fractional": [["N", 0.2628, 0.7682, 0.2667], ["Nb", 0.1357, 0.2461, 0.6205], ["Nb", 0.214, 0.1294, 0.8534], ["O", 0.9277, 0.4571, 0.418], ["Nb", 0.5072, 0.0425, 0.1827], ["O", 0.5716, 0.6482, 0.8794], ["O", 0.2916, 0.4755, 0.6629], ["Nb", 0.0367, 0.4542, 0.0539], ["O", 0.3463, 0.0435, 0.8057], ["O", 0.4201, 0.3181, 0.3886], ["Nb", 0.5451, 0.0107, 0.6303], ["O", 0.8021, 0.0571, 0.3492], ["O", 0.1411, 0.333, 0.1155], ["O", 0.78, 0.1872, 0.9113], ["O", 0.6714, 0.979, 0.5375], ["Nb", 0.4408, 0.4359, 0.2878], ["O", 0.7952, 0.6053, 0.8195], ["N", 0.1046, 0.9195, 0.1164], ["Nb", 0.9852, 0.0132, 0.6229], ["N", 0.7302, 0.6603, 0.0814], ["O", 0.7006, 0.4135, 0.9902], ["Nb", 0.9675, 0.8087, 0.3982], ["N", 0.5469, 0.0704, 0.0206], ["O", 0.9023, 0.186, 0.1676], ["N", 0.8935, 0.0108, 0.9745], ["O", 0.7255, 0.5342, 0.523], ["O", 0.1943, 0.1105, 0.2075], ["O", 0.5005, 0.482, 0.7369], ["O", 0.0221, 0.1414, 0.5371], ["O", 0.9368, 0.7619, 0.0535], ["Nb", 0.6385, 0.7539, 0.9859], ["Nb", 0.9372, 0.175, 0.0119], ["Nb", 0.7069, 0.5001, 0.1324], ["N", 0.3939, 0.6559, 0.0872], ["O", 0.9089, 0.9207, 0.5139], ["O", 0.2893, 0.0153, 0.3909], ["O", 0.9141, 0.5233, 0.1277], ["Nb", 0.7761, 0.1977, 0.2788], ["N", 0.6047, 0.0687, 0.7821], ["Nb", 0.8781, 0.6935, 0.1921], ["O", 0.466, 0.8869, 0.643], ["O", 0.5449, 0.8348, 0.0879], ["N", 0.0172, 0.6821, 0.2857], ["O", 0.0891, 0.1502, 0.9787], ["O", 0.7094, 0.4025, 0.7534], ["Nb", 0.2687, 0.2326, 0.1277], ["Nb", 0.7653, 0.4445, 0.3949], ["O", 0.5103, 0.6902, 0.314], ["O", 0.6441, 0.1604, 0.2119], ["Nb", 0.2875, 0.6046, 0.5759], ["Nb", 0.2048, 0.9452, 0.2443], ["O", 0.4657, 0.1198, 0.533], ["Nb", 0.27, 0.6058, 0.9994], ["Nb", 0.0126, 0.8962, 0.9911], ["N", 0.5837, 0.9441, 0.2989], ["Nb", 0.7093, 0.9202, 0.3862], ["O", 0.76, 0.3717, 0.2297], ["O", 0.3191, 0.5292, 0.3193], ["Nb", 0.3614, 0.1519, 0.4148], ["O", 0.8576, 0.0127, 0.7295], ["N", 0.7189, 0.8636, 0.8966], ["N", 0.839, 0.8225, 0.2925], ["N", 0.015, 0.7821, 0.8331], ["N", 0.3172, 0.1807, 0.9795], ["Nb", 0.6364, 0.5682, 0.753], ["Nb", 0.1834, 0.6299, 0.2793], ["O", 0.9461, 0.6862, 0.5079], ["O", 0.0767, 0.1321, 0.7403], ["Nb", 0.3711, 0.3887, 0.7959], ["O", 0.7566, 0.2839, 0.4228], ["Nb", 0.592, 0.6344, 0.4663], ["Nb", 0.6734, 0.3098, 0.8733], ["O", 0.6104, 0.6683, 0.638], ["Nb", 0.4727, 0.1211, 0.8939], ["Nb", 0.1618, 0.8229, 0.7836], ["Nb", 0.4285, 0.7655, 0.2002], ["N", 0.059, 0.5425, 0.9206], ["N", 0.407, 0.1503, 0.2444], ["N", 0.1609, 0.5834, 0.465], ["O", 0.2397, 0.7248, 0.6664], ["Nb", 0.0169, 0.5399, 0.5258], ["O", 0.2381, 0.2276, 0.4984], ["N", 0.1637, 0.5672, 0.1268], ["Nb", 0.9559, 0.6245, 0.8277], ["N", 0.2509, 0.2626, 0.7525], ["N", 0.3179, 0.4689, 0.9161], ["O", 0.9437, 0.3354, 0.9781], ["O", 0.7692, 0.5797, 0.2838], ["Nb", 0.7543, 0.0117, 0.8547], ["O", 0.1108, 0.9184, 0.6493], ["O", 0.0927, 0.9031, 0.3611], ["O", 0.4312, 0.6322, 0.5167], ["O", 0.0614, 0.3807, 0.5963], ["O", 0.5828, 0.4828, 0.3825], ["O", 0.5572, 0.4871, 0.164], ["O", 0.1497, 0.9557, 0.8802], ["O", 0.2431, 0.7337, 0.8983], ["O", 0.0079, 0.5729, 0.6881], ["O", 0.6777, 0.7635, 0.4439], ["N", 0.5098, 0.287, 0.8627], ["O", 0.3679, 0.9336, 0.177], ["O", 0.372, 0.3567, 0.1625]]}, "structure_after_r2scan": {"lattice_angstrom": [[11.354, 0.081, -0.116], [0.081, 11.764, 0.136], [-0.116, 0.136, 11.76]], "sites_fractional": [["N", 0.2669, 0.7647, 0.2695], ["Nb", 0.1305, 0.2434, 0.615], ["Nb", 0.211, 0.1258, 0.8497], ["O", 0.9348, 0.4612, 0.4101], ["Nb", 0.5085, 0.044, 0.1827], ["O", 0.557, 0.6629, 0.877], ["O", 0.2876, 0.4741, 0.665], ["Nb", 0.0351, 0.4535, 0.0541], ["O", 0.3488, 0.0397, 0.8134], ["O", 0.4304, 0.3082, 0.3831], ["Nb", 0.5398, 0.0069, 0.637], ["O", 0.8055, 0.0603, 0.3531], ["O", 0.1391, 0.3304, 0.1171], ["O", 0.7847, 0.1882, 0.9035], ["O", 0.6705, 0.9791, 0.5471], ["Nb", 0.4442, 0.4297, 0.2863], ["O", 0.7907, 0.6065, 0.8312], ["N", 0.1101, 0.9093, 0.1091], ["Nb", 0.978, 0.0092, 0.6202], ["N", 0.7209, 0.6602, 0.0789], ["O", 0.6932, 0.4208, 0.9832], ["Nb", 0.9714, 0.8091, 0.3941], ["N", 0.5563, 0.0715, 0.0234], ["O", 0.9056, 0.1801, 0.1669], ["N", 0.8925, 0.0123, 0.978], ["O", 0.7416, 0.5421, 0.512], ["O", 0.1865, 0.1078, 0.199], ["O", 0.4933, 0.4872, 0.7471], ["O", 0.0113, 0.1404, 0.5369], ["O", 0.9276, 0.766, 0.0566], ["Nb", 0.6236, 0.759, 0.9897], ["Nb", 0.9354, 0.1767, 0.0117], ["Nb", 0.7126, 0.4991, 0.1253], ["N", 0.4109, 0.6584, 0.0848], ["O", 0.9044, 0.918, 0.5097], ["O", 0.2951, 0.0121, 0.3884], ["O", 0.9106, 0.5267, 0.1228], ["Nb", 0.7819, 0.1996, 0.2794], ["N", 0.6017, 0.0674, 0.7839], ["Nb", 0.8689, 0.6984, 0.1957], ["O", 0.4648, 0.8819, 0.655], ["O", 0.5493, 0.8464, 0.1017], ["N", 0.0152, 0.6829, 0.2839], ["O", 0.0885, 0.1534, 0.9702], ["O", 0.71, 0.4114, 0.7504], ["Nb", 0.2734, 0.2307, 0.1236], ["Nb", 0.7668, 0.4439, 0.3892], ["O", 0.5171, 0.6901, 0.3151], ["O", 0.6446, 0.1676, 0.2148], ["Nb", 0.2908, 0.606, 0.581], ["Nb", 0.2028, 0.949, 0.2369], ["O", 0.4576, 0.1167, 0.5384], ["Nb", 0.2788, 0.602, 0.0044], ["Nb", 0.0075, 0.8899, 0.9873], ["N", 0.5862, 0.9587, 0.3094], ["Nb", 0.7145, 0.9259, 0.3992], ["O", 0.7726, 0.3737, 0.2278], ["O", 0.3208, 0.5234, 0.3202], ["Nb", 0.3574, 0.1489, 0.4134], ["O", 0.8563, 0.0038, 0.7319], ["N", 0.715, 0.8621, 0.9029], ["N", 0.8368, 0.8263, 0.2931], ["N", 0.0152, 0.777, 0.8338], ["N", 0.3185, 0.1873, 0.9741], ["Nb", 0.6296, 0.5737, 0.7641], ["Nb", 0.1867, 0.6293, 0.2768], ["O", 0.9477, 0.6903, 0.5063], ["O", 0.0757, 0.1292, 0.7355], ["Nb", 0.3657, 0.3866, 0.8001], ["O", 0.7628, 0.2858, 0.4208], ["Nb", 0.5993, 0.6352, 0.4657], ["Nb", 0.6787, 0.3159, 0.8689], ["O", 0.6178, 0.6607, 0.638], ["Nb", 0.4767, 0.1223, 0.8966], ["Nb", 0.1645, 0.8207, 0.7867], ["Nb", 0.4311, 0.7646, 0.2005], ["N", 0.0575, 0.5379, 0.9188], ["N", 0.4014, 0.1498, 0.2382], ["N", 0.1646, 0.5871, 0.4666], ["O", 0.2398, 0.7227, 0.6713], ["Nb", 0.0158, 0.5423, 0.5227], ["O", 0.2309, 0.2242, 0.4904], ["N", 0.1672, 0.5656, 0.1253], ["Nb", 0.9541, 0.6216, 0.8225], ["N", 0.2488, 0.2603, 0.7479], ["N", 0.3167, 0.466, 0.9212], ["O", 0.934, 0.3379, 0.9838], ["O", 0.7668, 0.582, 0.2793], ["Nb", 0.7543, 0.0084, 0.8585], ["O", 0.1083, 0.9172, 0.6501], ["O", 0.0928, 0.9078, 0.3562], ["O", 0.4352, 0.6287, 0.5153], ["O", 0.0576, 0.3795, 0.5936], ["O", 0.5858, 0.4804, 0.3856], ["O", 0.5628, 0.4795, 0.1685], ["O", 0.1473, 0.9533, 0.8773], ["O", 0.2459, 0.729, 0.9038], ["O", 0.0008, 0.569, 0.6844], ["O", 0.6776, 0.7684, 0.4491], ["N", 0.5137, 0.2861, 0.8575], ["O", 0.3677, 0.9333, 0.1772], ["O", 0.3717, 0.358, 0.1598]]}, "run_times": ["r²SCAN and HSE06 on the channel's crystal in our DFT code (8 atoms): 8 s on 16 vCPUs (Intel Xeon).", "melt and quench of the insulator on the channel with PET-MAD, 10 runs (277 atoms): 1,302 to 1,869 s each on 16 vCPUs (AMD EPYC).", "r²SCAN relaxation of the stack in our DFT code, 10 runs (373 atoms): 352 to 1,340 s each on 16 vCPUs (AMD EPYC, Intel Xeon).", "melt, quench and vibrations of the glass with PET-MAD, on its energy's gradient, 6 runs (102 atoms): 2,019 to 2,619 s each on 4 vCPUs (Intel Xeon).", "r²SCAN relaxation of the glass in our DFT code, 6 runs (102 atoms): 209 to 854 s each on 16 vCPUs (AMD EPYC, Intel Xeon).", "levels of the glass in our DFT code, once with HSE06 and twice with dielectric-dependent PBE0, 6 runs (102 atoms): 302 to 811 s each on 16 vCPUs (AMD EPYC, Intel Xeon)."]}